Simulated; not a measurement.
{"fragment": "I", "formula": "I", "covered_by": "Me-amd*, 5 in the cell, or 3.1 a nm²", "abbreviations": {"Me-amd": "N,N'-dimethylacetamidinate, C4H9N2"}, "face": "Ru(0001)", "about": "Part of a network of reactions for the thermal atomic layer deposition of Ru on itself. The slab was cut from the crystal at rev-vdW-DF2's lattice (a = 2.711, c = 4.276 Å), and is 6.4 Å thick, with its lowest 50% of atoms held. In rev-vdW-DF2's tests of this slab with Cl, CO and an adatom, a finer k-mesh than the energies' moved an energy of adsorption by up to 0.01 eV (0.5%), a wider cell (where the site was the same) by 0.01 eV (0.6%), and more held layers by 0.07 eV (3.3%), where the percentages are of those energies' mean size.", "method": "Plane-wave PAW DFT in our DFT code. rev-vdW-DF2 made the structures and vibrations, from starts that learned potentials proposed, and r²SCAN+rVV10, optB88-vdW and RPBE are single points on those structures. optB88-vdW is close kin to rev-vdW-DF2, so their agreement shows little. RPBE has no dispersion, so it binds large fragments too weakly, to the slab and to each other. A star marks what is adsorbed. Energies are electronic, with no zero-point energy unless they say so. PET-MAD ran with D3 dispersion. The slab is Ru100, with its lowest 50 atoms held, in a cell of 1.59 nm² by 25 Å, with a dipole correction. Its k-mesh is 2×2 shifted for structures and 3×3 shifted for energies, which are extrapolated from a Gaussian smearing of 0.2 eV. Each energy had a search for lower electronic states. rev-vdW-DF2's also tested for a magnet, and the other methods have spin only where it found one. In a bond or a structure the slab's atoms are marked (s) and the layer's (l), and z is from the slab's highest atom under the layer alone. Atoms count as bonded within 1.22 times the sum of their covalent radii plus 0.1 Å, and hollows of different stacking aren't told apart. Wavenumbers are with the slab held still, so by the reduced mass the stretch of a bond to one of its atoms is too low, by up to about half where that atom is much the lighter. The layer is held still too, so the stretch of a heavy atom's bond to one of its light atoms can be several times too low. The layer's copies are spectators, and whatever the equation names is added to them. Every structure has that same count, which stay whole on the slab but are arranged anew, and its energy is taken against the layer alone, as its own search arranged it, which needn't be the lowest way. What is added can squeeze the spectators into the rest of a small cell, which can cost more than on a wide face at this coverage. Only a metal atom that is added, bare or in a complex, may bond to spectators, and not if one of its ligands is their like. Any other bond to one counts as another species, and so as another step. Whether such a layer would form, or last at a process's temperature, isn't tested here.", "the_layer_alone_in_rev-vdW-DF2": {"copies_by_their_bonds": {"N to 1 Ru (×2)": 3, "N to 1 Ru; N to 2 Ru": 2}}, "known_errors": ["Against 9 binding energies of H, O and small molecules on Ru, Rh and Ir, derived from measurements, the mean absolute error was 0.33 eV (29% of the mean size) in rev-vdW-DF2, 0.49 (43%) in r²SCAN+rVV10, 0.33 (29%) in optB88-vdW and 0.29 (25%) in RPBE. In rev-vdW-DF2, all of them were too strong. RPBE's error is mostly that of NH₃ and two alkanes, which it binds too weakly or not at all. In rev-vdW-DF2, 7 differences between them of over 0.2 eV (0.61 on average) were 25% off, and 100% had the right sign. So rev-vdW-DF2 missed our pass mark (0.2 eV and 25%, with differences under 50% off and 85% right in sign). Trends between faces are barely tested. No measured case had a halogen, a precursor or a large ligand, or was on Mo or a compound.", "That check is of clean faces. Among spectators only two values were checked, water's binding among O on Ru and CO's barrier to burning among O on Rh (with 0.44 of a layer, against the measured 0.5), and the mean absolute error was 0.18 eV (20% of the mean size) in rev-vdW-DF2, 0.33 (37%) in r²SCAN+rVV10, 0.18 (21%) in optB88-vdW and 0.27 (30%) in RPBE. These are too few for a pass.", "A lower arrangement may exist. A fragment that is no step's reactant has seldom had such a start.", "Of 161 random states and tops on covered faces, a search twice as long from another seed found one lower by over 0.1 eV for 29 (18%), by 1.12 eV at most, and only a higher one for 25. It found one for 1 of the 2 that had none.", "In 14 random cases with no spin in the narrower cells, VASP's r²SCAN+rVV10 gave the saddles' heights over their two ends within 0.008 eV of this program's on average (1.0% of their mean size), and 0.04 eV at worst."], "search": "The learned potential PET-MAD relaxed 73 starts, and then 48 changes to the lowest. Another learned potential relaxed the lowest again. DFT relaxed 4 of the proposed structures.", "reaction": "I(g) → I*", "its_energy_eV": {"covered": {"rev-vdW-DF2": -3.2, "r²SCAN+rVV10": -3.42, "optB88-vdW": -3.12, "RPBE": -2.07, "range": "1.35 eV, 46% of their mean size (0.30 eV without RPBE)", "signs": "agree"}, "clean": {"rev-vdW-DF2": -3.7, "r²SCAN+rVV10": -3.9, "optB88-vdW": -3.61, "RPBE": -2.98}}, "rise_from_the_clean_face_eV": {"rev-vdW-DF2": 0.5, "r²SCAN+rVV10": 0.49, "optB88-vdW": 0.49, "RPBE": 0.91, "range": "0.42 eV, 70% of their mean size (0.01 eV without RPBE)", "signs": "agree"}, "in_rev-vdW-DF2": {"bonded": "I to 3 Ru", "bonded_on_the_clean_face": "I to 3 Ru", "bonds_to_the_slab_Å": {"I1–Ru(s)": [2.72, 2.73, 2.75]}, "bader_charge_e": -0.2, "work_function_eV": {"the_layer_alone": 2.63, "with_it": 2.65}, "wavenumbers_cm-1": "90 100 127", "to_the_nearest_spectators_Å": ["I1–H(l) 2.81", "I1–N(l) 3.27", "I1–N(l) 3.30"], "structure_Å": "I1 0.00 0.00 2.15; Ru(s) -1.32 -0.80 -0.10; Ru(s) 1.40 -0.80 -0.08; Ru(s) 0.00 1.56 -0.10; H(l) 1.04 -2.21 3.53; N(l) -2.91 1.48 2.06; N(l) 2.79 1.76 2.08"}, "notes": ["Some of the clean face's values are from a cell of another width."], "run_times": ["a search for a fragment's layers with the learned potential PET-MAD (220 atoms): 5,787 s on 16 vCPUs (AMD EPYC).", "anneals by molecular dynamics, and relaxations with a learned potential, and not DFT (175 atoms): 136 s on one shared H100.", "relaxations with a learned potential, and not DFT, 2 runs (175 to 176 atoms): 2 to 3 s each on one shared H100.", "rev-vdW-DF2 relaxation of a slab in our DFT code, 8 runs (175 to 176 atoms): 212 to 708 s each on 16 vCPUs (AMD EPYC, Intel Xeon).", "rev-vdW-DF2 single point on a slab in our DFT code, with a search for lower electronic states, 3 runs (175 to 176 atoms): 58 to 1,287 s each on 16 vCPUs (AMD EPYC, Intel Xeon).", "a search for a fragment's poses with the learned potential PET-MAD (101 atoms): 86 s on 16 vCPUs (Intel Xeon).", "a search for a fragment's poses among spectators with the learned potential PET-MAD (176 atoms): 1,312 s on 16 vCPUs (AMD EPYC).", "r²SCAN+rVV10 single point on a slab in our DFT code, with a search for lower electronic states, 2 runs (175 to 176 atoms): 311 to 902 s each on 16 vCPUs (AMD EPYC, Intel Xeon).", "optB88-vdW single point on a slab in our DFT code, with a search for lower electronic states, 2 runs (175 to 176 atoms): 117 to 141 s each on 16 vCPUs (AMD EPYC).", "RPBE single point on a slab in our DFT code, with a search for lower electronic states, 2 runs (175 to 176 atoms): 86 to 180 s each on 16 vCPUs (AMD EPYC, Intel Xeon).", "rev-vdW-DF2 force constants of an adsorbate by finite differences in our DFT code (176 atoms): 671 s on 16 vCPUs (Intel Xeon)."]}